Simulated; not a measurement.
{"formula": "KSr2NpCl8", "space_group": "P2/m", "property": "relaxed structure and formation energy", "method": {"name": "r²SCAN+U (U = 1 eV on Np)", "program": "dft", "known_error": "On 18 oxides and halides of Np and Pu in our tests, each left out of the fit of its elements' energies, it missed measured formation enthalpies by 0.04 eV per atom on average, but, partly against estimated enthalpies, it put some halides 0.05 to 0.27 too low."}, "notes": ["The values with spin–orbit coupling rest on a further run, with no atom moved and the spins started along c. All the others leave it out.", "The hull is built from a list of measured and predicted phases of these elements, in the same method. Most of those were relaxed by a learned potential and then loosely by DFT, which in a few left the potential's cell as it was.", "The energies of the metals with a U, and of O₂, F₂ and Cl₂, each have a shift that is fitted to measured formation enthalpies.", "In our tests on halides, partly against estimated enthalpies, the method favoured trivalent Np too much, by up to 0.25 eV per atom, which bears on the energy above the hull.", "A label such as Cl1 counts that element's sites, in the structure's order.", "The formation energy is relative to bcc K, fcc Sr (ferromagnetic in r²SCAN, unlike the real metal; the moments lower that metal by about 8 meV per Sr atom), Np's fitted energy and Cl₂'s fitted energy.", "Our list of phases has no other structure of this formula, so none was compared.", "The moments on neptunium are the spins alone, without the orbital moment, which opposes the spin and is usually as large or larger. The real moments on neptunium, and their order, may be quite different, or they may vanish.", "Neptunium has no stable isotope, so this crystal is radioactive.", "The formation energy isn't corrected for spin–orbit coupling.", "In our tests on NpO₂ and PuO₂, the gap in r²SCAN+U was 0.9 to 1.4 eV too narrow (against the measured gaps in McCleskey et al., J. Appl. Phys. 113, 013515, 2013).", "With spin–orbit coupling a gap in r²SCAN+U is usually too narrow, so it needn't be nearer the real one than the gap without.", "r²SCAN+U can choose the wrong magnetic order, or give one to a crystal that really has none."], "caution": "Some of these results are doubtful; see the notes after them.", "values": {"formation_energy_eV_per_atom": -2.555, "energy_above_hull_meV_per_atom": 69, "band_gap_eV": 2.84, "gap_is_direct": false, "least_direct_gap_eV": 2.85, "density_g_per_cm3": 3.06, "volume_Å3_per_atom": 33.19, "magnetic_order": "ferromagnetic", "kind_of_order_is_decided_in_this_method": false, "net_moment_μB_per_formula_unit": 4.0, "band_gap_with_spin_orbit_eV": 2.7, "dimensions_of_bonding": 3, "is_polar": false, "nearest_neighbours_Å": {"Np–Cl": 2.74, "Sr–Cl": 2.84, "K–Cl": 3.0}, "neighbours": {"K": "6 Cl (2 at 3.00 and 4 at 3.15 Å) [KCl₆ octahedron, angles 74 to 106°]", "Sr": "6 Cl (2 at 2.84, 2 at 2.91 and 2 at 3.00 Å) [SrCl₆ octahedron, angles 78 to 101°]", "Np": "6 Cl (4 at 2.74 and 2 at 2.81 Å) [NpCl₆ octahedron, angles 86 to 94°]", "Cl1": "2 Sr at 2.84 Å and 1 K at 3.00 Å", "Cl2": "1 Np at 2.81 Å and 2 Sr at 3.00 Å", "Cl3": "1 Np at 2.74 Å, 1 Sr at 2.91 Å and 1 K at 3.15 Å"}, "lowest_mixture_of_other_formulas": [{"formula": "SrCl2", "space_group": "Fm-3m", "share_of_atoms": 0.5, "formation_energy_eV_per_atom": -2.837, "structure_is_from": "the Materials Project"}, {"formula": "K2NpCl5", "space_group": "Pnma", "share_of_atoms": 0.333, "formation_energy_eV_per_atom": -2.386, "structure_is_by_analogy": true}, {"formula": "NpCl3", "space_group": "P6_3/m", "share_of_atoms": 0.167, "formation_energy_eV_per_atom": -2.461, "structure_is_from": "the Materials Project"}], "energy_above_that_mixture_meV_per_atom": 69}, "structure": {"cell": {"a": 6.656, "b": 8.996, "c": 6.652, "beta": 90.24}, "sites": [["K", "1a", 0, 0, 0], ["Sr", "2l", 0.5, 0.2455, 0.5], ["Np", "1b", 0, 0.5, 0], ["Cl", "2m", 0.2681, 0, 0.3635], ["Cl", "2n", 0.2591, 0.5, 0.3354], ["Cl", "4o", 0.2405, 0.2796, 0.8476]], "relaxed_in": "r²SCAN+U (U = 1 eV on Np)", "before_relaxation": {"source": "a calculated one from the Alexandria database", "space_group": "P2/m", "cell": {"a": 6.722, "b": 9.054, "c": 6.754, "beta": 90.18}, "sites": [["K", "1a", 0, 0, 0], ["Sr", "2l", 0.5, 0.2465, 0.5], ["Np", "1b", 0, 0.5, 0], ["Cl", "2m", 0.2792, 0, 0.3533], ["Cl", "2n", 0.2676, 0.5, 0.3207], ["Cl", "4o", 0.2291, 0.2829, 0.8363]]}}, "notes_on_the_results": {"notes": ["DFT reaches this structure both by itself and after a learned potential has taken the relaxation's first steps. No distortion of lower symmetry was looked for, except any that an order of spins or orbitals brings, so the crystal may be unstable against one.", "Through its 6 Cl, Sr shares edges with 2 Sr, and corners with 4 Np. Through its 6 Cl, Np shares corners with 8 Sr. That count leaves out K.", "The magnetic order is undecided, since the lowest states are too close to rank with confidence.", "Occupations of the f shells' natural orbitals, out of 1 for each spin, with U = 1 eV on Np: Np, majority 1.00 × 4, 0.04 × 2, 0.01 and minority 0.04 × 2, 0.03, 0.01 × 3, 0.00. These 5f orbitals are found without spin–orbit coupling, which would mix them, so the real states are combinations of them.", "The electrons with a U may settle in several states, and this is the lowest that a search found in this cell.", "The band gap is indirect, from Γ to the zone-boundary point k = (0, 0.5, 0.5). Both edges of the gap belong to the majority spin. The least direct gap within one spin lies at Γ. Here k is in the reciprocal axes of the conventional cell."]}, "run_times": {"relaxation_and_ground_state": ["The learned potential PET-OMat, first guess at the structure, which DFT may not use (12 atoms): 12 s on 4 vCPUs (AMD EPYC).", "r²SCAN+U single point, 15 runs (spin-polarised): from 23 s (12 atoms, 16 k-points, light settings) to 6.8 min (24 atoms, 12 k-points, light settings) on 4 vCPUs (Intel Xeon), summing to 36 min.", "r²SCAN+U single point, 6 runs (spin-polarised): from 55 s (24 atoms, 16 k-points, light settings) to 13 min (24 atoms, 54 k-points) on 16 vCPUs (Intel Xeon), summing to 27 min.", "r²SCAN+U search for the lowest filling of the orbitals, 3 runs (12 atoms, 8 k-points, spin-polarised, light settings): 36 s to 2.9 min each on 4 vCPUs (Intel Xeon), summing to 5.6 min.", "r²SCAN+U relaxation, 2 runs (12 atoms, spin-polarised): 68 s (16 k-points, 6 steps) and 3.6 min (24 k-points, 18 steps) on 16 vCPUs (Intel Xeon).", "r²SCAN+U single point with band energies, 3 runs (12 atoms, spin-polarised): from 17 s (3×3×3 k-mesh, bands at 19 k-points) to 61 s (108 k-points, bands at 89 k-points) on 16 vCPUs (Intel Xeon), summing to 2.0 min.", "r²SCAN+U+SOC single point with band energies, 2 runs (12 atoms, 3×3×3 k-mesh): 2.0 min (bands at 19 k-points) and 12 min (with a search for the band edges over many further k-points) on 16 vCPUs (Intel Xeon).", "Together these used 16 vCPU-hours."]}}